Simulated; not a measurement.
{"formula": "CaIn2Sb", "space_group": "I-4m2", "property": "Mössbauer parameters", "of": {"nucleus": "121Sb"}, "method": {"name": "r²SCAN+rVV10", "program": "dft", "known_error": "In our tests its isomer shifts missed 16 measured ones by 0.5 mm/s on average, and its quadrupole couplings missed 83 measured ones of various elements, three of them Sb's, by 10% in the median."}, "notes": ["The parameters are for atoms at rest. Velocities are for the γ ray of 37.13 keV. The coupling is eQVzz, for the ground level's tabulated quadrupole moment Q of −543 mb (Stone, IAEA, INDC(NDS)-0833, 2021).", "The isomer shift is against InSb, from the density at the nucleus by a straight line that is fitted to the measured shifts of 16 sites. In our tests that line put InSb itself at +0.47 mm/s, and not at zero. How well it ranks similar crystals hasn't been tested.", "Spin–orbit coupling is left out, which can move the gradients at and beside In and Sb. In our tests it moved some heavy elements' by next to nothing, and Bi's in Bi₂Se₃ by over half."], "structure": {"cell": {"a": 4.656, "c": 9.723}, "sites": [["Ca", "2a", 0, 0, 0], ["In", "2b", 0, 0, 0.5], ["In", "2c", 0, 0.5, 0.25], ["Sb", "2d", 0, 0.5, 0.75]], "relaxed_in": "r²SCAN+rVV10", "starting_structure": "a calculated one from the Alexandria database"}, "values": {"sites": {"Sb": {"isomer_shift_mm_per_s": -1.26, "quadrupole_coupling_mm_per_s": 1.6, "Vzz_1e21_V_per_m2": -3.66, "asymmetry": 0, "Vzz_axis": "along c"}}}, "ground_state": {"method": "r²SCAN+rVV10", "program": "dft", "energy_above_hull_meV_per_atom": 139, "magnetic_order": "none"}, "notes_on_the_results": {"notes": ["By Löwdin's projections, Sb's valence shell holds 1.61 s and 3.41 p electrons, of which the p orbital along the axis of Vzz holds 1.17 electrons, and the two across it 1.12 each on average. These counts move charge from anions to cations, so they compare only between sites with like neighbours, and to about 0.03 electron. In our tests an imbalance of under 0.2 electron followed the gradient poorly. In a few test crystals an s electron was worth about −19 mm/s of shift, and a p electron +1."]}, "run_times": {"this_property": ["r²SCAN+rVV10 single point with electric field gradients, 2 runs (4 atoms): 12 s (3,888 k-points) and 24 s (9,216 k-points) on 16 vCPUs (Intel Xeon).", "r²SCAN+rVV10 single point (4 atoms, 2,025 k-points): 43 s on 4 vCPUs (Intel Xeon).", "Together these used 12 vCPU-minutes."]}}